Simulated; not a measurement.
{"formula": "LuBiO2", "space_group": "R-3m", "property": "shifts of the vibrations at Γ with pressure", "method": {"name": "harmonic modes at Γ, from force constants by perturbation theory in r²SCAN, in cells with 2% less and more volume, with the shape and atoms relaxed", "program": "The DFT code, with our own scripts for the modes and their slopes", "known_error": "In our only test on a metal, Sb, the slope was nearly twice the measured one, while in 14 insulators without moments, half of 62 measured slopes, all under 10 cm⁻¹ per GPa, were met within 0.4."}, "notes": ["A Grüneisen parameter is −d ln ν/d ln V, and a slope is that times the frequency over the bulk modulus, both at zero pressure and 0 K.", "In our tests, two codes' Grüneisen parameters differed by up to 0.15 for lines above 170 cm⁻¹, and mostly by up to 0.4 for those from 90 to 150, and none under 90 was compared. For a line near 90 cm⁻¹ that pressure softens fast, they were −5.9 and −4.4.", "In our tests on 20 non-magnetic metals in r²SCAN, 1.5 times the k-points along each axis changed the highest line's Grüneisen parameter by 3% or less in 18, and by 10 and 14% in the other two.", "The k-points can move a metal's low modes far: in our tests a denser mesh raised one by half in one metal, and made a large imaginary one real in another.", "The vibrations are calculated without spin–orbit coupling, which can shift them with such heavy atoms."], "caution": "Some of these results are doubtful; see the notes after them.", "structure": {"cell": {"a": 3.426, "c": 20.675}, "sites": [["Lu", "3a", 0, 0, 0], ["Bi", "3b", 0, 0, 0.5], ["O", "6c", 0, 0, 0.3846]], "relaxed_in": "r²SCAN", "starting_structure": "a calculated one from the Alexandria database"}, "values": {"highest_mode_slope_cm-1_per_GPa": 6.1, "highest_mode_gruneisen_parameter": 1.31, "least_gruneisen_parameter_of_modes_from_50_cm-1": -1.2, "modes": [{"frequency_cm-1": 53, "symmetry": "Eu", "allowed_in": "infrared", "gruneisen_parameter": -1.2, "slope_cm-1_per_GPa": -0.6, "kinetic_energy_and_motion": "Bi 50%, Lu 46%"}, {"frequency_cm-1": 115, "symmetry": "A2u", "allowed_in": "infrared", "gruneisen_parameter": 6.3, "slope_cm-1_per_GPa": 6.0, "kinetic_energy_and_motion": "Bi 48%, Lu 31%, O 21%"}, {"frequency_cm-1": 250, "symmetry": "A2u", "allowed_in": "infrared", "gruneisen_parameter": 2.41, "slope_cm-1_per_GPa": 5.0, "kinetic_energy_and_motion": "O 72%, Lu 26%"}, {"frequency_cm-1": 275, "symmetry": "Eu", "allowed_in": "infrared", "gruneisen_parameter": 1.99, "slope_cm-1_per_GPa": 4.5, "kinetic_energy_and_motion": "O 88%; stretches Lu–O"}, {"frequency_cm-1": 387, "symmetry": "Eg", "allowed_in": "Raman", "gruneisen_parameter": 1.25, "slope_cm-1_per_GPa": 4.0, "kinetic_energy_and_motion": "O 100%; stretches Lu–O"}, {"frequency_cm-1": 566, "symmetry": "A1g", "allowed_in": "Raman", "gruneisen_parameter": 1.31, "slope_cm-1_per_GPa": 6.1, "kinetic_energy_and_motion": "O 100%; stretches Bi–O and Lu–O"}], "bulk_modulus_GPa": 122, "percent_change_of_axes_for_1_percent_of_volume": {"a": 0.37, "c": 0.27}}, "ground_state": {"method": "r²SCAN", "program": "dft", "energy_above_hull_meV_per_atom": 114, "magnetic_order": "none"}, "notes_on_the_results": {"notes": ["If it's really a metal, free electrons largely hide the infrared lines.", "A separate calculation of its harmonic spectrum, by frozen waves, found no imaginary mode at its own wavevectors."]}, "run_times": {"this_property": ["r²SCAN relaxation in a fixed cell, 5 runs (4 atoms, 3,200 k-points): from 13 s (1 step) to 21 s (2 steps) on 16 vCPUs, summing to 88 s.", "r²SCAN DFPT Γ-point phonons with their ground state, 3 runs (4 atoms, 3,200 k-points): 16 to 30 min each on 16 vCPUs, summing to 69 min.", "Together these used 19 vCPU-hours."]}}